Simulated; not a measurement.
{"material": "amorphous Zn₀.₆Hf₀.₄O₁.₄ on GaN", "family": "amorphous insulators on GaN and silicon carbide", "design": {"channel": "GaN", "host": "Zn", "guest": "Hf", "share": 0.4, "nitrogen": 0}, "what": "one cell of amorphous Zn₀.₆Hf₀.₄O₁.₄", "formula": "Hf20Zn30O70", "method": "Quenched from the melt with the learned potential PET-MAD, which also gave the vibrations, and relaxed with its cell in r²SCAN (our DFT code). The gap with vibrations is from one snapshot, so its difference from the gap at rest is noisy. A gap is at Γ. It passes over one filled level for every 20 anions, and up to as many empty ones that are spread over fewer than ten atoms. The optical permittivity is from r²SCAN in VASP.", "check_against_measurements": {"summary": "Barriers for holes were compared with 18 photoemission values from three groups, mostly of simple oxides on GaN. A change of insulator within one group's values was 0.63 eV off, against 1.03 eV for predicting no change, but among the metal oxides alone it was hardly better than predicting no change. Barriers for electrons failed the same check (1.6 eV off, no better than no change), and oxynitrides, the interface's own dipole and the other properties are unchecked.", "properties": {"barrier for holes": {"bar": "missed, with an error in a change of 0.63 eV, where 0.5 was allowed and predicting no change gives 1.03", "least_change_taken_as_resolved": "0.65 eV"}}, "failed": {"barrier for electrons": "an error in a change of 1.63 eV, against a bar of 0.50 and 1.60 for predicting no change"}}, "known_limit": "Against 12 measured cases on GaN and SiC, ten of this method's conduction edges were within about 0.8 eV, as often high as low. MgO's was about 3 eV too low, and that of an oxide of Al and Ti 1.5 eV too high. So a change in the barrier for electrons between insulators was no better than predicting none.", "caveats": ["By our own rule, a cell is partly crystallised if its cations' strongest Bragg peak is over half a perfect crystal's. Glassy ones have 0.15 to 0.4 of it, and some lie between.", "The hybrid's gaps of these glasses can miss those of real films by about 2 eV either way. Silica's is 9.9 eV against a measured 8.9 (Afanas'ev and Stesmans, 2000), and MgO's barriers on GaN are 2.3 eV for holes and 0.1 for electrons, against a measured 1.2 and 2.8 (Supardan and colleagues, 2019)."], "quench_ps": 15.3, "partly_crystallised": false, "density_g_cm3": 7.258, "optical_permittivity_zz": 4.026, "gap_ev": {"r2scan": 2.828, "hse06": 4.011, "dielectric_dependent_pbe0": 4.733, "dielectric_dependent_pbe0_with_vibrations": 4.593}, "cations": {"Hf": {"anions_around": 6.0, "median_bond_angstrom": 2.085}, "Zn": {"anions_around": 4.267, "median_bond_angstrom": 2.014}}, "largest_force_left_ev_angstrom": 0.023, "structure_from_learned_potential": {"lattice_angstrom": [[11.526, 0.0, 0.0], [0.0, 11.526, 0.0], [0.0, 0.0, 11.526]], "sites_fractional": [["O", 0.0818, 0.8527, 0.2959], ["O", 0.1091, 0.2282, 0.1229], ["Zn", 0.6235, 0.0568, 0.8307], ["O", 0.537, 0.9786, 0.1533], ["O", 0.3473, 0.4797, 0.802], ["Zn", 0.4109, 0.6663, 0.1812], ["Hf", 0.7878, 0.9904, 0.422], ["O", 0.238, 0.4346, 0.4761], ["O", 0.7747, 0.929, 0.1376], ["Zn", 0.8673, 0.3381, 0.0235], ["O", 0.7723, 0.1072, 0.8033], ["O", 0.8568, 0.8209, 0.358], ["Zn", 0.5234, 0.0553, 0.4019], ["O", 0.7798, 0.5775, 0.227], ["Hf", 0.4382, 0.8598, 0.8393], ["O", 0.9724, 0.7569, 0.1173], ["Hf", 0.0599, 0.2246, 0.7808], ["O", 0.0367, 0.4988, 0.604], ["O", 0.5413, 0.6978, 0.5897], ["Hf", 0.9978, 0.643, 0.6948], ["Hf", 0.192, 0.3806, 0.1644], ["Zn", 0.918, 0.4497, 0.2353], ["Hf", 0.6218, 0.8443, 0.0926], ["Zn", 0.2076, 0.4773, 0.6491], ["Hf", 0.8854, 0.0384, 0.6728], ["O", 0.5023, 0.4456, 0.5965], ["O", 0.9512, 0.9609, 0.5201], ["O", 0.3164, 0.2987, 0.2583], ["Hf", 0.5494, 0.7299, 0.4097], ["O", 0.1722, 0.3431, 0.7352], ["Zn", 0.652, 0.0907, 0.168], ["O", 0.7959, 0.8815, 0.6929], ["O", 0.5896, 0.8151, 0.7768], ["Zn", 0.2839, 0.7856, 0.596], ["O", 0.8776, 0.4618, 0.4282], ["Hf", 0.1324, 0.0751, 0.0093], ["Zn", 0.6547, 0.4557, 0.5186], ["O", 0.3769, 0.2319, 0.7122], ["O", 0.108, 0.5919, 0.8237], ["O", 0.3802, 0.7584, 0.4409], ["Zn", 0.9938, 0.194, 0.2502], ["Zn", 0.2904, 0.8825, 0.3605], ["Zn", 0.849, 0.6342, 0.0826], ["Zn", 0.0561, 0.804, 0.9696], ["O", 0.855, 0.2945, 0.197], ["Zn", 0.4751, 0.3272, 0.2905], ["O", 0.1681, 0.6856, 0.0345], ["O", 0.4894, 0.132, 0.5434], ["O", 0.5876, 0.5699, 0.819], ["O", 0.2946, 0.786, 0.2156], ["Zn", 0.7193, 0.2682, 0.293], ["O", 0.4612, 0.2915, 0.9469], ["Zn", 0.798, 0.2778, 0.7744], ["Hf", 0.9331, 0.9046, 0.2131], ["Zn", 0.6465, 0.8349, 0.6183], ["O", 0.9647, 0.3329, 0.8804], ["O", 0.7338, 0.3676, 0.9061], ["O", 0.9786, 0.0951, 0.8813], ["O", 0.944, 0.4928, 0.0614], ["O", 0.1918, 0.9072, 0.4952], ["Zn", 0.6229, 0.5188, 0.2551], ["Hf", 0.8402, 0.0276, 0.9729], ["O", 0.6151, 0.3782, 0.3678], ["Zn", 0.5703, 0.5828, 0.9838], ["O", 0.8464, 0.6376, 0.7845], ["O", 0.9042, 0.8618, 0.9058], ["O", 0.3603, 0.7025, 0.8103], ["O", 0.3052, 0.6115, 0.5977], ["O", 0.9278, 0.6895, 0.5326], ["O", 0.6908, 0.9309, 0.9361], ["Zn", 0.1125, 0.057, 0.5108], ["O", 0.0724, 0.3775, 0.2967], ["O", 0.6769, 0.6102, 0.4367], ["O", 0.157, 0.6773, 0.4198], ["Zn", 0.1547, 0.9282, 0.7482], ["Hf", 0.4621, 0.5847, 0.6987], ["O", 0.4094, 0.5943, 0.0344], ["O", 0.6773, 0.1021, 0.3387], ["Hf", 0.1311, 0.6977, 0.2093], ["O", 0.2011, 0.1839, 0.8924], ["O", 0.4613, 0.5735, 0.3293], ["O", 0.9274, 0.2329, 0.6596], ["O", 0.7534, 0.4059, 0.6527], ["Zn", 0.1896, 0.2986, 0.4108], ["Hf", 0.2758, 0.5962, 0.9263], ["Hf", 0.305, 0.5873, 0.4149], ["O", 0.9824, 0.0179, 0.0879], ["Zn", 0.9034, 0.3844, 0.5761], ["Hf", 0.6082, 0.3082, 0.0229], ["Hf", 0.0406, 0.8136, 0.4708], ["Hf", 0.3201, 0.3105, 0.8477], ["O", 0.2548, 0.0361, 0.1207], ["O", 0.9077, 0.0552, 0.3093], ["O", 0.1377, 0.151, 0.3779], ["Zn", 0.4774, 0.2864, 0.5905], ["Hf", 0.8414, 0.6329, 0.3836], ["O", 0.3816, 0.0169, 0.329], ["O", 0.7095, 0.7013, 0.9998], ["Zn", 0.0466, 0.4736, 0.9277], ["O", 0.4624, 0.8302, 0.0062], ["O", 0.08, 0.0665, 0.6773], ["O", 0.6065, 0.4633, 0.0956], ["O", 0.2315, 0.5461, 0.24], ["O", 0.4707, 0.0329, 0.8259], ["Hf", 0.7608, 0.7868, 0.844], ["Zn", 0.3776, 0.9277, 0.1396], ["O", 0.09, 0.7877, 0.6587], ["O", 0.2115, 0.4314, 0.9942], ["O", 0.3235, 0.9145, 0.7017], ["Zn", 0.2706, 0.1223, 0.2638], ["O", 0.6326, 0.886, 0.4553], ["O", 0.5724, 0.2449, 0.1816], ["Zn", 0.0594, 0.5081, 0.4259], ["Zn", 0.4, 0.0684, 0.6715], ["Zn", 0.7351, 0.5027, 0.7903], ["O", 0.7304, 0.1591, 0.0296], ["O", 0.5725, 0.7438, 0.2299], ["O", 0.1604, 0.9244, 0.9155], ["O", 0.9965, 0.6079, 0.2926], ["O", 0.7691, 0.0843, 0.5608]]}, "structure_after_r2scan": {"lattice_angstrom": [[11.527, -0.061, 0.167], [-0.061, 11.457, 0.168], [0.167, 0.168, 11.528]], "sites_fractional": [["O", 0.0717, 0.8414, 0.2964], ["O", 0.1017, 0.2307, 0.1285], ["Zn", 0.6496, 0.0419, 0.7904], ["O", 0.5452, 0.0074, 0.127], ["O", 0.3474, 0.4778, 0.8089], ["Zn", 0.4114, 0.6754, 0.1835], ["Hf", 0.7867, 0.9887, 0.4279], ["O", 0.2918, 0.4098, 0.4814], ["O", 0.7714, 0.9299, 0.1312], ["Zn", 0.8661, 0.3259, 0.0307], ["O", 0.7916, 0.1159, 0.806], ["O", 0.8404, 0.8172, 0.3626], ["Zn", 0.5219, 0.0453, 0.3918], ["O", 0.7635, 0.5778, 0.2373], ["Hf", 0.4373, 0.8576, 0.8233], ["O", 0.9631, 0.7521, 0.1159], ["Hf", 0.0696, 0.2267, 0.7792], ["O", 0.0419, 0.4899, 0.6014], ["O", 0.5176, 0.7262, 0.5965], ["Hf", 0.9977, 0.633, 0.6948], ["Hf", 0.1952, 0.3745, 0.1754], ["Zn", 0.9167, 0.4491, 0.241], ["Hf", 0.6134, 0.8609, 0.081], ["Zn", 0.2047, 0.4855, 0.6697], ["Hf", 0.8911, 0.0467, 0.6663], ["O", 0.5049, 0.4605, 0.5992], ["O", 0.9516, 0.9533, 0.5225], ["O", 0.3187, 0.2882, 0.2578], ["Hf", 0.5458, 0.738, 0.4105], ["O", 0.1982, 0.3265, 0.7162], ["Zn", 0.673, 0.0964, 0.1744], ["O", 0.7764, 0.8983, 0.693], ["O", 0.5898, 0.785, 0.801], ["Zn", 0.2906, 0.7863, 0.5941], ["O", 0.8616, 0.4587, 0.4358], ["Hf", 0.134, 0.079, 0.0147], ["Zn", 0.6603, 0.4482, 0.5282], ["O", 0.4127, 0.2222, 0.7089], ["O", 0.1134, 0.5778, 0.8163], ["O", 0.3734, 0.7526, 0.4348], ["Zn", 0.9942, 0.1896, 0.263], ["Zn", 0.2833, 0.872, 0.349], ["Zn", 0.836, 0.6298, 0.0885], ["Zn", 0.0506, 0.8093, 0.9719], ["O", 0.8609, 0.293, 0.2191], ["Zn", 0.475, 0.2799, 0.3252], ["O", 0.1571, 0.6801, 0.0307], ["O", 0.4386, 0.1731, 0.4769], ["O", 0.5806, 0.5532, 0.8216], ["O", 0.2838, 0.7839, 0.2074], ["Zn", 0.7209, 0.2729, 0.3103], ["O", 0.4643, 0.2812, 0.9508], ["Zn", 0.8107, 0.2867, 0.7865], ["Hf", 0.9236, 0.8944, 0.2136], ["Zn", 0.62, 0.8587, 0.6291], ["O", 0.9699, 0.3397, 0.869], ["O", 0.7355, 0.3708, 0.9161], ["O", 0.9915, 0.1104, 0.8974], ["O", 0.9305, 0.4863, 0.0644], ["O", 0.1931, 0.8999, 0.4904], ["Zn", 0.6085, 0.5037, 0.2597], ["Hf", 0.8474, 0.0321, 0.9732], ["O", 0.6103, 0.3749, 0.3829], ["Zn", 0.5705, 0.5893, 0.9828], ["O", 0.8469, 0.6399, 0.7877], ["O", 0.9081, 0.8723, 0.8949], ["O", 0.3538, 0.7067, 0.8085], ["O", 0.3026, 0.6087, 0.5996], ["O", 0.9276, 0.6802, 0.5342], ["O", 0.6936, 0.942, 0.9264], ["Zn", 0.1169, 0.049, 0.5168], ["O", 0.0793, 0.377, 0.3169], ["O", 0.6677, 0.6218, 0.4561], ["O", 0.1526, 0.6621, 0.4223], ["Zn", 0.1533, 0.9217, 0.7538], ["Hf", 0.4637, 0.5892, 0.702], ["O", 0.4091, 0.6125, 0.0328], ["O", 0.6796, 0.1012, 0.3434], ["Hf", 0.1275, 0.6911, 0.2072], ["O", 0.2116, 0.1876, 0.8933], ["O", 0.465, 0.5818, 0.3275], ["O", 0.9429, 0.2314, 0.6554], ["O", 0.7598, 0.4049, 0.6632], ["Zn", 0.1996, 0.2961, 0.4187], ["Hf", 0.2748, 0.5934, 0.9329], ["Hf", 0.3074, 0.5783, 0.4176], ["O", 0.9853, 0.0071, 0.0898], ["Zn", 0.9047, 0.3766, 0.5756], ["Hf", 0.606, 0.3104, 0.0313], ["Hf", 0.0416, 0.8066, 0.4735], ["Hf", 0.3386, 0.3008, 0.8373], ["O", 0.2519, 0.0421, 0.1282], ["O", 0.906, 0.0459, 0.3085], ["O", 0.1381, 0.1488, 0.3857], ["Zn", 0.424, 0.32, 0.5641], ["Hf", 0.8285, 0.6306, 0.3894], ["O", 0.387, 0.0002, 0.3135], ["O", 0.706, 0.7082, 0.0026], ["Zn", 0.0458, 0.4729, 0.94], ["O", 0.4523, 0.8647, 0.9917], ["O", 0.0797, 0.0609, 0.6825], ["O", 0.5957, 0.4658, 0.0965], ["O", 0.232, 0.5429, 0.2433], ["O", 0.5264, 0.9882, 0.712], ["Hf", 0.7631, 0.7899, 0.8424], ["Zn", 0.3842, 0.9474, 0.1338], ["O", 0.0867, 0.781, 0.6609], ["O", 0.2081, 0.4354, 0.0074], ["O", 0.318, 0.924, 0.6957], ["Zn", 0.2712, 0.1161, 0.2749], ["O", 0.62, 0.8997, 0.4544], ["O", 0.5818, 0.2475, 0.1938], ["Zn", 0.0504, 0.5096, 0.4275], ["Zn", 0.4052, 0.0752, 0.6307], ["Zn", 0.734, 0.5031, 0.7965], ["O", 0.7572, 0.1734, 0.0384], ["O", 0.5582, 0.7734, 0.2294], ["O", 0.162, 0.9289, 0.9203], ["O", 0.9864, 0.6023, 0.2921], ["O", 0.7793, 0.0985, 0.555]]}, "run_times": ["r²SCAN and HSE06 on the channel's crystal in our DFT code (4 atoms): 11 s on 16 vCPUs (Intel Xeon).", "melt, quench and vibrations of the glass with PET-MAD, 6 runs (120 atoms): 1,424 to 3,411 s each on 4 vCPUs (AMD EPYC, Intel Xeon).", "r²SCAN relaxation of the glass in our DFT code, 6 runs (120 atoms): 256 to 557 s each on 16 vCPUs (AMD EPYC, Intel Xeon).", "levels of the glass in our DFT code, once with HSE06 and twice with dielectric-dependent PBE0, 6 runs (120 atoms): 662 to 1,218 s each on 16 vCPUs (AMD EPYC, Intel Xeon).", "melt and quench of the insulator on the channel with PET-MAD, 10 runs (297 atoms): 763 to 1,888 s each on 16 vCPUs (AMD EPYC, Intel Xeon).", "r²SCAN relaxation of the stack in our DFT code, 10 runs (387 atoms): 514 to 1,544 s each on 16 vCPUs (AMD EPYC, Intel Xeon)."]}